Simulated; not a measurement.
{"material": "amorphous SiO₂/largely crystalline HfO₂ with an oxide layer of 50% Na and 50% Tc, at 10.9×10¹⁴ cations/cm²", "family": "thinner and thicker dipole layers between amorphous silica and largely crystalline hafnia", "design": {"dopant": "Na", "codopant": "Tc", "share": 50, "cations": 12}, "added_cations_1e14_per_cm2": {"Na": 5.44, "Tc": 5.44}, "method": "Learned potentials made this structure. NEP89 quenched the two films, and PET-MAD relaxed them, and then, with every mass set to 25 u, melted the middle of the stack at 5000 K, held it at 3200 K for 4.5 ps, cooled it to 1400 K in 9 ps and then to 100 K, and relaxed it. r²SCAN at 500 eV (PAW, Γ point, dipole correction) then relaxed it for up to 12 steps, towards 0.12 eV/Å. Atoms tagged 0 stayed where the potentials put them, and those tagged 2 moved as one body. The undoped stacks' and crystalline oxides' values were calculated beforehand in the DFT code, with the same PAW files. A threshold shift is the vacuum step of a blank, which is the same stack with a layer of HfO₂, less this stack's. In trials with Tc alone, at eight cations a cell, no chain of bonds joined the silica to the hafnia in 8 of 11 cells. The shift of such a cell is that of two separate faces with the oxide between them, and not of a bonded gate stack. The blank's layer has as many cations as this one. What HSE06 adds to the blank is taken from a blank with eight. No cell was tested for whether bonds still join the silica to the hafnia.", "check_against_measurements": "At this dose the method failed its check. With La, Al and Y, mean shifts from the blank were 0.37 V off, where predicting no shift gives 0.29, though the three came out in the measured order. From the stack with no layer, which wasn't the check's zero, they were 0.20 V off. The measured values were interpolated or scaled from other doses, and the other elements and quantities are unchecked at this one. No measured shift was compared for Na. No measured shift was compared for Tc.", "limits": "There is no silicon channel, gate metal or fixed charge, and the layer was put at the interface by hand. The potentials have no explicit long-range electrostatics. PET-MAD's energies favour large dipoles more than r²SCAN's do, so it probably exaggerates differences between layers. The slab's free faces can set its gap. The melt's height is fixed by an assumed volume for each oxide, which the added thickness mostly repeats.", "note": "This is one small glass. Its step scatters from glass to glass by 0.6 to 1.2 V, depending on the layer, so only the mean of many is a prediction. A state's shares are as the DFT code divides it among the atoms, and another division would give other shares.", "zero_of_the_shifts": "The blank only adds HfO₂ to HfO₂, which should shift nothing, yet its vacuum step lies 0.41 ± 0.05 V from that of the stack with no layer, for an unknown cause. So the zero of these shifts is unsure by about that much, and those from the blank were mostly more negative than the measured ones.", "r2SCAN": {"vacuum_step_hafnia_less_silica_eV": -1.094, "slab_gap_eV": 1.852, "highest_filled_state_shares": {"O": 0.93, "Si": 0.05, "Hf": 0.0, "Na": 0.02, "Tc": 0.0}, "lowest_empty_state_shares": {"O": 0.49, "Si": 0.0, "Hf": 0.02, "Na": 0.0, "Tc": 0.49}, "threshold_shift_V": -0.931, "largest_force_left_eV_per_angstrom": 0.517, "dopants": {"Na": {"effective_coordination_number": 4.31, "oxygen_bond_angstrom": 2.412, "share_of_its_oxygens_on_Si": 0.2, "share_of_its_oxygens_on_Hf": 0.36}, "Tc": {"effective_coordination_number": 3.95, "oxygen_bond_angstrom": 1.716, "share_of_its_oxygens_on_Si": 0.0, "share_of_its_oxygens_on_Hf": 0.38}}, "Si_O_Si_bridges": 47, "oxygens_on_one_Si": 2, "O_O_bonds": 0}, "structure_from_the_learned_potentials": {"cell_angstrom": [10.5, 10.5, 32.0], "elements": "O Si Si Si O O O Si O O O O O O O Si O O Si Si O O Si O O Si O O Si O Si O Si O Si O O O Si O O O O O Si Si O O O Si O O O O Si O O Si O O O O O Si O Si O Si Si Si O O O O O Hf O Hf O O Hf Hf Hf Hf Hf O O O Hf O O O O Hf O Hf O O O O O O O O O O O O O Hf O Hf Hf O Hf Hf O O O O Hf Hf O O O Hf O O Hf O Hf Hf Hf O O O Hf O O O O Hf O O O O O O O O O Na O Tc O Tc O Tc Na Na O Na O Na Tc O O Na Tc O O O O O O O O O O Tc", "tags": "111010100110101011000100100011101000011111101111011010101000010100111010111121111111212121222221221212221222122122211111211122211122221122122121111111111111111111111111111111111111", "positions_angstrom": [[0.584, 7.738, 12.799], [6.254, 9.802, 10.178], [1.812, 7.131, 11.893], [6.634, 8.382, 7.377], [5.659, 1.674, 12.624], [3.826, 2.789, 8.691], [7.478, 9.875, 11.221], [9.465, 2.589, 8.144], [0.504, 2.255, 7.68], [5.773, 7.488, 13.011], [1.489, 7.474, 10.318], [0.215, 10.23, 7.638], [5.074, 8.888, 10.827], [9.564, 5.928, 5.957], [5.746, 0.854, 10.057], [0.152, 10.073, 6.002], [10.438, 3.444, 11.812], [5.546, 3.497, 10.783], [8.408, 1.641, 5.708], [4.251, 2.934, 7.152], [5.741, 6.997, 7.378], [4.556, 9.803, 13.266], [5.97, 5.375, 7.299], [7.142, 5.053, 6.236], [8.05, 3.884, 10.81], [5.689, 0.572, 5.97], [8.088, 7.968, 6.833], [10.138, 7.206, 8.267], [9.116, 2.741, 11.157], [1.734, 5.515, 12.083], [6.666, 4.566, 10.34], [8.391, 1.663, 7.342], [2.745, 2.446, 9.88], [6.766, 9.087, 8.819], [2.854, 0.858, 6.015], [1.548, 0.157, 5.343], [4.211, 0.313, 5.3], [9.396, 9.612, 12.838], [10.488, 7.035, 9.804], [6.902, 5.129, 13.767], [1.944, 3.814, 10.125], [7.119, 0.005, 13.781], [1.631, 1.23, 9.761], [4.683, 4.481, 6.852], [9.538, 8.078, 12.33], [4.689, 8.461, 12.348], [6.62, 5.955, 11.163], [9.422, 2.126, 9.687], [3.076, 2.492, 6.09], [5.551, 0.522, 13.809], [10.393, 5.46, 10.187], [6.43, 4.784, 8.735], [9.472, 7.912, 10.709], [9.149, 4.119, 7.748], [6.914, 6.332, 12.758], [2.651, 0.53, 7.625], [3.19, 7.818, 12.331], [9.586, 7.378, 6.734], [9.504, 0.503, 5.309], [8.792, 3.213, 5.309], [6.974, 1.133, 5.119], [3.573, 1.928, 11.153], [6.045, 9.573, 6.464], [5.184, 1.968, 11.122], [5.433, 1.809, 7.006], [8.686, 4.574, 6.254], [8.623, 1.586, 12.168], [8.134, 0.078, 12.524], [0.89, 4.542, 11.085], [1.196, 0.878, 8.259], [1.49, 1.521, 14.267], [10.424, 8.464, 5.837], [8.603, 10.436, 22.554], [1.033, 5.116, 22.399], [9.96, 2.506, 21.191], [8.208, 6.785, 21.47], [10.096, 1.295, 25.066], [3.067, 4.039, 22.7], [4.788, 0.075, 23.098], [10.107, 7.741, 21.294], [4.842, 1.534, 21.544], [10.125, 3.711, 22.762], [10.17, 9.179, 22.791], [6.597, 9.488, 22.778], [6.596, 5.074, 26.454], [1.396, 2.751, 23.272], [4.848, 9.026, 26.819], [3.298, 2.848, 21.131], [4.848, 7.658, 25.349], [3.168, 5.59, 21.243], [3.092, 3.823, 24.869], [6.596, 6.542, 25.06], [10.1, 3.823, 24.872], [10.096, 5.072, 26.457], [3.094, 1.294, 25.063], [8.192, 1.575, 21.316], [4.844, 3.777, 26.819], [1.349, 9.022, 26.82], [6.532, 2.873, 21.235], [10.095, 6.542, 25.064], [2.945, 8.165, 21.09], [1.348, 3.776, 26.831], [1.346, 0.965, 26.881], [8.346, 0.969, 26.88], [2.77, 0.038, 18.337], [8.343, 6.22, 26.878], [6.603, 3.821, 24.871], [4.847, 0.967, 26.873], [4.836, 2.71, 23.23], [4.847, 2.408, 25.348], [6.604, 9.071, 24.866], [3.978, 8.99, 19.416], [1.346, 7.657, 25.346], [1.345, 6.219, 26.878], [8.347, 7.659, 25.346], [1.46, 6.775, 21.41], [6.619, 8.132, 21.353], [6.187, 4.54, 18.878], [8.251, 2.613, 23.185], [1.438, 7.841, 23.205], [10.096, 10.319, 26.452], [3.095, 9.461, 22.72], [1.264, 10.316, 22.461], [8.55, 5.157, 22.696], [3.098, 6.543, 25.064], [6.599, 10.323, 26.45], [10.098, 9.072, 24.865], [0.147, 0.96, 17.99], [6.606, 4.174, 22.776], [8.333, 7.924, 23.226], [1.346, 2.41, 25.355], [8.348, 2.412, 25.353], [3.096, 10.319, 26.45], [8.352, 3.777, 26.83], [5.447, 7.122, 16.428], [8.565, 10.28, 19.757], [3.095, 5.072, 26.455], [6.6, 1.294, 25.061], [4.834, 5.192, 23.035], [4.848, 6.219, 26.881], [8.35, 9.026, 26.822], [4.894, 6.707, 21.547], [3.096, 9.071, 24.864], [6.466, 2.732, 16.925], [0.413, 3.969, 15.149], [8.416, 7.08, 12.939], [4.998, 1.172, 15.105], [3.04, 7.13, 15.119], [4.779, 7.236, 19.599], [1.166, 6.182, 19.339], [8.196, 9.409, 17.205], [8.905, 5.212, 14.87], [5.902, 9.606, 18.753], [10.27, 5.305, 18.71], [4.771, 8.012, 23.146], [7.646, 9.211, 18.77], [9.631, 5.947, 17.276], [6.464, 2.896, 18.612], [3.477, 4.375, 19.285], [4.203, 1.312, 17.053], [3.473, 5.307, 17.174], [5.466, 3.492, 14.401], [9.122, 5.324, 20.015], [1.473, 1.48, 20.888], [1.819, 2.98, 15.098], [3.097, 8.132, 17.708], [0.51, 8.88, 18.708], [2.112, 9.762, 14.015], [3.788, 6.898, 16.617], [2.327, 2.58, 16.694], [0.254, 3.727, 18.419], [6.494, 0.36, 21.265], [7.999, 2.297, 19.186], [8.027, 7.601, 19.242], [1.131, 9.692, 16.086], [5.068, 1.971, 19.157], [3.679, 10.468, 20.852], [3.093, 3.803, 14.317], [6.555, 5.605, 21.273], [1.138, 10.122, 17.737]]}, "structure_after_r2SCAN": {"cell_angstrom": [10.5, 10.5, 32.0], "elements": "O Si Si Si O O O Si O O O O O O O Si O O Si Si O O Si O O Si O O Si O Si O Si O Si O O O Si O O O O O Si Si O O O Si O O O O Si O O Si O O O O O Si O Si O Si Si Si O O O O O Hf O Hf O O Hf Hf Hf Hf Hf O O O Hf O O O O Hf O Hf O O O O O O O O O O O O O Hf O Hf Hf O Hf Hf O O O O Hf Hf O O O Hf O O Hf O Hf Hf Hf O O O Hf O O O O Hf O O O O O O O O O Na O Tc O Tc O Tc Na Na O Na O Na Tc O O Na Tc O O O O O O O O O O Tc", "tags": "111010100110101011000100100011101000011111101111011010101000010100111010111121111111212121222221221212221222122122211111211122211122221122122121111111111111111111111111111111111111", "positions_angstrom": [[0.605, 7.73, 12.761], [6.268, 9.818, 10.175], [1.848, 7.138, 11.88], [6.634, 8.382, 7.377], [5.683, 1.706, 12.631], [3.826, 2.789, 8.691], [7.485, 9.88, 11.23], [9.465, 2.589, 8.144], [0.504, 2.255, 7.68], [5.822, 7.533, 13.002], [1.528, 7.476, 10.298], [0.215, 10.23, 7.638], [5.08, 8.912, 10.81], [9.564, 5.928, 5.957], [5.78, 0.881, 10.062], [0.152, 10.073, 6.002], [10.43, 3.471, 11.806], [5.54, 3.529, 10.797], [8.408, 1.641, 5.708], [4.251, 2.934, 7.152], [5.741, 6.997, 7.378], [4.594, 9.839, 13.227], [5.97, 5.375, 7.299], [7.142, 5.053, 6.236], [8.045, 3.894, 10.796], [5.689, 0.572, 5.97], [8.088, 7.968, 6.833], [10.138, 7.206, 8.267], [9.116, 2.763, 11.152], [1.768, 5.514, 12.067], [6.666, 4.589, 10.34], [8.391, 1.663, 7.342], [2.751, 2.441, 9.884], [6.766, 9.087, 8.819], [2.854, 0.858, 6.015], [1.548, 0.157, 5.343], [4.211, 0.313, 5.3], [9.434, 9.653, 12.821], [10.52, 7.058, 9.797], [7.0, 5.182, 13.738], [1.945, 3.805, 10.126], [7.147, 0.035, 13.791], [1.639, 1.222, 9.762], [4.683, 4.481, 6.852], [9.585, 8.126, 12.295], [4.715, 8.476, 12.332], [6.643, 5.99, 11.142], [9.427, 2.136, 9.688], [3.076, 2.492, 6.09], [5.582, 0.547, 13.81], [10.409, 5.487, 10.194], [6.43, 4.784, 8.735], [9.516, 7.976, 10.675], [9.149, 4.119, 7.748], [6.959, 6.381, 12.729], [2.651, 0.53, 7.625], [3.25, 7.777, 12.294], [9.586, 7.378, 6.734], [9.504, 0.503, 5.309], [8.792, 3.213, 5.309], [6.974, 1.133, 5.119], [3.592, 1.922, 11.149], [6.045, 9.573, 6.464], [5.205, 1.991, 11.126], [5.433, 1.809, 7.006], [8.686, 4.574, 6.254], [8.624, 1.607, 12.161], [8.151, 0.096, 12.522], [0.898, 4.554, 11.081], [1.196, 0.878, 8.259], [1.927, 2.322, 13.895], [10.424, 8.464, 5.837], [8.071, 11.371, 22.572], [0.466, 6.034, 22.37], [9.428, 3.392, 21.211], [7.694, 7.718, 21.475], [9.559, 2.254, 25.091], [2.525, 4.973, 22.71], [4.262, 1.023, 23.158], [9.571, 8.706, 21.303], [4.321, 2.471, 21.599], [9.596, 4.613, 22.777], [9.632, 10.137, 22.816], [6.059, 10.406, 22.794], [6.059, 6.033, 26.48], [0.867, 3.701, 23.302], [4.31, 9.985, 26.844], [2.783, 3.784, 21.154], [4.31, 8.617, 25.374], [2.61, 6.541, 21.273], [2.555, 4.783, 24.894], [6.059, 7.501, 25.085], [9.562, 4.782, 24.897], [9.558, 6.032, 26.483], [2.557, 2.254, 25.089], [7.648, 2.505, 21.337], [4.306, 4.736, 26.844], [0.812, 9.982, 26.846], [5.986, 3.804, 21.261], [9.558, 7.502, 25.09], [2.367, 9.13, 21.128], [0.811, 4.735, 26.856], [0.808, 1.924, 26.906], [7.809, 1.928, 26.905], [1.854, 0.822, 18.634], [7.805, 7.18, 26.903], [6.066, 4.78, 24.897], [4.31, 1.926, 26.898], [4.298, 3.663, 23.267], [4.309, 3.367, 25.373], [6.066, 10.03, 24.891], [3.375, 9.937, 19.466], [0.808, 8.616, 25.371], [0.808, 7.178, 26.904], [7.81, 8.619, 25.372], [0.918, 7.737, 21.475], [6.095, 9.058, 21.351], [5.463, 5.362, 18.788], [7.713, 3.552, 23.2], [0.887, 8.78, 23.244], [9.559, 11.279, 26.477], [2.569, 10.418, 22.757], [0.73, 11.259, 22.492], [8.028, 6.086, 22.68], [2.561, 7.502, 25.089], [6.061, 11.282, 26.476], [9.561, 10.031, 24.89], [-0.518, 1.887, 17.515], [6.08, 5.116, 22.784], [7.792, 8.854, 23.237], [0.808, 3.369, 25.38], [7.811, 3.371, 25.378], [2.558, 11.278, 26.476], [7.814, 4.736, 26.855], [5.077, 7.747, 16.489], [7.999, 11.204, 19.729], [2.558, 6.031, 26.481], [6.062, 2.253, 25.086], [4.308, 6.132, 23.03], [4.311, 7.179, 26.906], [7.812, 9.985, 26.847], [4.372, 7.63, 21.553], [2.558, 10.03, 24.889], [5.864, 3.45, 16.898], [0.628, 4.576, 14.963], [8.452, 7.141, 12.897], [4.969, 1.182, 15.096], [2.754, 8.096, 15.062], [4.146, 8.17, 19.61], [0.632, 7.392, 19.325], [7.496, 10.346, 17.186], [9.005, 5.518, 14.791], [5.322, 10.539, 18.813], [10.006, 6.148, 18.815], [4.237, 8.956, 23.149], [7.061, 10.116, 18.777], [9.418, 6.347, 17.237], [5.849, 3.732, 18.574], [2.895, 5.24, 19.287], [4.032, 1.533, 16.991], [2.747, 6.428, 17.278], [5.608, 3.584, 14.417], [8.741, 6.213, 19.997], [0.977, 2.371, 20.753], [2.052, 3.62, 15.006], [2.938, 9.328, 17.494], [-0.327, 9.699, 17.976], [2.432, 10.461, 14.01], [3.406, 7.85, 16.605], [2.262, 2.961, 16.594], [0.343, 4.677, 18.93], [5.966, 1.285, 21.308], [7.411, 3.264, 19.19], [7.483, 8.508, 19.226], [1.084, 10.825, 15.856], [4.541, 2.752, 19.19], [3.18, 11.401, 20.914], [3.434, 4.555, 14.623], [6.038, 6.535, 21.26], [0.519, 11.062, 17.455]]}, "run_times": ["melt and quench of 2 cells with the learned potential PET-MAD, 64 runs (180 atoms): 3,535 to 6,091 s each on 4 vCPUs (AMD EPYC).", "r²SCAN relaxation, 128 runs (180 atoms): 208 to 1,401 s each on 16 vCPUs (AMD EPYC, Intel Xeon).", "HSE06 single point (180 atoms): 2,008 s on 16 vCPUs (AMD EPYC)."]}